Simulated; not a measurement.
{"formula": "Y3AgIn3", "space_group": "C2/m", "property": "plasma frequency and Fermi velocity", "method": {"name": "r²SCAN", "program": "The DFT code and BoltzTraP2 26.3.1", "known_error": "In our tests on 28 metals, its plasma frequencies missed the measured ones by 13% in the median and were mostly too high, most of all in the magnets Fe and FeSn, at 1.7 and 2.6 times the measured."}, "notes": ["BoltzTraP2 interpolated the bands from 3322 irreducible k-points. The sums over the Fermi surface are at 300 K, without spin–orbit coupling. The plasma frequency is Drude's, unscreened. All electrons are taken to have one mean free path λ, which isn't calculated. Correlations that make electrons heavier are left out."], "structure": {"cell": {"a": 11.228, "b": 4.632, "c": 15.035, "beta": 109.17}, "sites": [["Y", "4i", 0.0377, 0, 0.3837], ["Y", "4i", 0.1005, 0, 0.9225], ["Y", "4i", 0.2321, 0, 0.2266], ["Ag", "4i", 0.259, 0, 0.6125], ["In", "4i", 0.3658, 0, 0.4536], ["In", "4i", 0.382, 0, 0.9245], ["In", "4i", 0.4819, 0, 0.768]], "relaxed_in": "r²SCAN", "starting_structure": "a calculated one from the Alexandria database"}, "values": {"plasma_frequency_eV": 2.35, "rms_fermi_velocity_1e5_m_per_s": 3.06, "resistivity_times_mean_free_path_1e-16_ohm_m2": 30.6, "lowest_plasma_frequency_eV": 1.87, "highest_plasma_frequency_eV": 2.94, "resistivity_times_mean_free_path_along_best_axis_1e-16_ohm_m2": 21.9, "resistivity_times_mean_free_path_along_worst_axis_1e-16_ohm_m2": 42.5}, "ground_state": {"method": "r²SCAN", "program": "dft", "energy_above_hull_meV_per_atom": 18, "magnetic_order": "none"}, "notes_on_the_results": {"notes": ["The plasma frequency is 2.94 eV along b, 2.11 at 17° from [10−1] and 1.87 along [101], with a root mean square of 2.35. On their own k-mesh, these sums have 0.59 states per eV and atom at the Fermi level.", "The resistivity times λ is 21.9 × 10⁻¹⁶ Ω m² along b, 34.6 at 17° from [10−1] and 42.5 along [101], with a harmonic mean of 30.6."]}, "run_times": {"this_property": ["r²SCAN single point with band energies, 11 runs (14 atoms, 144 k-points): from 17 s (bands at 64 k-points) to 78 s (bands at 1,107 k-points) on 16 vCPUs, summing to 8.2 min.", "BoltzTraP2, band interpolation and Boltzmann transport, 4 runs (14 atoms): from 2 s (9 bands, 64 irreducible k-points) to 7 s (10 bands, 1,101 irreducible k-points) on 4 vCPUs (AMD EPYC), summing to 15 s.", "BoltzTraP2, band interpolation and Boltzmann transport (14 atoms, 10 bands, 3,322 irreducible k-points): 40 s on 32 vCPUs (AMD EPYC).", "Together these used 2.6 vCPU-hours."]}}